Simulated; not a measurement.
{"formula": "Ca3Au7Sn4", "space_group": "Imm2", "property": "relaxed structure and formation energy", "method": {"name": "r²SCAN", "program": "dft", "known_error": "On alloys and other crystals with few anions or none in our tests, it missed measured formation enthalpies by 0.05 eV per atom and volumes by 1.5% on average. Its competing phases and elements may have used any of our builds. Put on one zero, their energies agreed within 0.13 meV per atom in nine of ten, but about one magnetic run in fifty ended in another state."}, "notes": ["A learned potential took the relaxation's first steps, and DFT finished it. No distortion of lower symmetry was looked for, except any that an order of spins or orbitals brings, so the crystal may be unstable against one.", "The values with spin–orbit coupling rest on a further run, with no atom moved. All the others leave it out.", "The hull is built from a list of measured and predicted phases of these elements, in the same method. Most of those were relaxed by a learned potential and then loosely by DFT, which in a few left the potential's cell as it was.", "In our tests the cohesive energies of 22 transition metals missed by 0.4 eV per atom on average, and a compound carries its elements' errors in proportion.", "The states at the Fermi level are averaged over about 0.1 eV.", "A label such as Ca1 counts that element's sites, in the structure's order.", "The formation energy is relative to fcc Ca, fcc Au and grey Sn.", "Our list of phases has no other structure of this formula, so none was compared.", "r²SCAN puts grey tin, the reference for Sn, about 0.1 eV per atom too far below white tin, the metal (against the real difference in Mehl et al., arXiv:2010.07168). So a metal's formation energy can be about 0.1 eV too high for each Sn atom, as our fit to measured intermetallics also finds, with a wide scatter. That changes its energy above the hull only where elemental Sn is a competing phase."], "values": {"formation_energy_eV_per_atom": -0.543, "energy_above_hull_meV_per_atom": 22, "cohesive_energy_eV_per_atom": 3.63, "band_gap_eV": 0.0, "states_at_fermi_level_per_eV_per_atom": 0.36, "unenhanced_sommerfeld_coefficient_mJ_per_K2_per_mol_of_atoms": 0.85, "density_g_per_cm3": 10.42, "volume_Å3_per_atom": 22.47, "magnetic_order": "none", "formation_energy_with_spin_orbit_eV_per_atom": -0.55, "band_gap_with_spin_orbit_eV": 0.0, "states_at_fermi_level_with_spin_orbit_per_eV_per_atom": 0.36, "dimensions_of_bonding": 3, "is_polar": true, "nearest_neighbours_Å": {"Au–Sn": 2.68, "Au–Au": 2.87, "Ca–Au": 3.08}, "neighbours": {"Ca1": "6 Au (2 at 3.18 and 4 at 3.39 Å) and 6 Sn (2 at 3.38 and 4 at 3.47 Å)", "Ca2": "9 Au at 3.08 to 3.81 Å and 6 Sn at 3.36 to 3.64 Å", "Au1": "6 Au (2 at 2.87, 2 at 2.93 and 2 at 2.94 Å), 2 Sn at 2.91 Å and 4 Ca at 3.42 Å", "Au2": "6 Au (4 at 2.90 and 2 at 2.93 Å), 2 Sn at 2.90 Å and 2 Ca at 3.08 Å", "Au3": "4 Sn at 2.89 Å, 4 Au (2 at 2.94 and 2 at 2.95 Å) and 2 Ca at 3.19 Å", "Au4": "2 Sn at 2.72 Å, 5 Au at 2.87 to 3.46 Å and 4 Ca (1 at 3.18, 2 at 3.28 and 1 at 3.81 Å)", "Au5": "3 Sn (1 at 2.68 and 2 at 2.79 Å), 2 Au at 2.95 and 3.09 Å and 4 Ca (2 at 3.29 and 2 at 3.39 Å)", "Sn1": "5 Au (2 at 2.79, 2 at 2.89 and 1 at 2.91 Å), 2 Sn at 2.90 and 3.37 Å and 4 Ca (1 at 3.38, 2 at 3.46 and 1 at 3.64 Å)", "Sn2": "4 Au (1 at 2.68, 2 at 2.72 and 1 at 2.90 Å), 1 Sn at 2.90 Å and 5 Ca (2 at 3.36, 2 at 3.47 and 1 at 3.58 Å)"}, "lowest_mixture_of_other_formulas": [{"formula": "Ca4Au10Sn3", "space_group": "Cmce", "share_of_atoms": 0.52, "formation_energy_eV_per_atom": -0.61, "structure_is_by_analogy": true}, {"formula": "CaAuSn", "space_group": "Pnma", "share_of_atoms": 0.276, "formation_energy_eV_per_atom": -0.802, "structure_is_from": "the Materials Project"}, {"formula": "AuSn", "space_group": "P6_3/mmc", "share_of_atoms": 0.204, "formation_energy_eV_per_atom": -0.13, "structure_is_from": "the Materials Project"}], "energy_above_that_mixture_meV_per_atom": 22}, "structure": {"cell": {"a": 4.573, "b": 13.414, "c": 10.255}, "sites": [["Ca", "2a", 0, 0, 0], ["Ca", "4d", 0, 0.3107, 0.0249], ["Au", "2a", 0, 0, 0.5165], ["Au", "2b", 0, 0.5, 0.1956], ["Au", "2b", 0, 0.5, 0.8361], ["Au", "4d", 0, 0.1288, 0.74], ["Au", "4d", 0, 0.3443, 0.6336], ["Sn", "4d", 0, 0.1258, 0.2853], ["Sn", "4d", 0, 0.3312, 0.3731]], "relaxed_in": "r²SCAN", "before_relaxation": {"source": "a guess, made by putting other elements into another crystal's structure, and relaxing or resizing it with learned potentials", "space_group": "Imm2", "cell": {"a": 4.555, "b": 13.432, "c": 10.304}, "sites": [["Ca", "2a", 0, 0, 0], ["Ca", "4d", 0, 0.3101, 0.024], ["Au", "2a", 0, 0, 0.5123], ["Au", "2b", 0, 0.5, 0.1927], ["Au", "2b", 0, 0.5, 0.8303], ["Au", "4d", 0, 0.1294, 0.7348], ["Au", "4d", 0, 0.3466, 0.6302], ["Sn", "4d", 0, 0.1275, 0.2858], ["Sn", "4d", 0, 0.3329, 0.3706]]}}, "notes_on_the_results": {"notes": ["The relaxed crystal is itself among the listed phases, one built by analogy with a form of Ca₃Au₇Ge₄.", "No lower state came from starting with parallel spins."]}, "run_times": {"relaxation_and_ground_state": ["The learned potential PET-MAD, first guess at the structure, which DFT may not use (14 atoms): 9 s on 4 vCPUs (AMD EPYC).", "r²SCAN single point, 2 runs (14 atoms): 41 s (135 k-points, light settings) and 46 s (45 k-points, spin-polarised) on 4 vCPUs (Intel Xeon).", "r²SCAN single point, 3 runs (14 atoms): from 20 s to 27 s (both of those: 135 k-points, spin-polarised, light settings) on 16 vCPUs (Intel Xeon), summing to 67 s.", "r²SCAN relaxation (14 atoms, 135 k-points, 6 steps): 30 s on 16 vCPUs (Intel Xeon).", "r²SCAN single point with band energies (14 atoms, 135 k-points, bands at 148 k-points): 26 s on 16 vCPUs (AMD EPYC).", "r²SCAN single point with density of states (14 atoms, 81 k-points, 648-point k-mesh for the density of states): 27 s on 16 vCPUs (Intel Xeon).", "r²SCAN+SOC single point with density of states (14 atoms, 81 k-points, 648-point k-mesh for the density of states): 99 s on 16 vCPUs (Intel Xeon).", "Together these used 73 vCPU-minutes."]}}